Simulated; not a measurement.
{"step": "Nb(cyclo[CCHCHCHCH])(Cp)* → Nb(Cp)* + cyclo[CCHCHCHCH]*", "abbreviations": {"Cp": "cyclopentadienyl, C5H5"}, "face": "NbSi₂(10-12)", "about": "Part of a network of reactions for the thermal atomic layer deposition of NbSi2 on itself. The slab was cut from the crystal at rev-vdW-DF2's lattice (a = 4.810, c = 6.607 Å), and is 7.6 Å thick, with its lowest 52% of atoms held and Si outermost. In rev-vdW-DF2 it had the lowest surface energy, by only 1 to 3%, of 24 endings of 6 low-index faces that aren't polar, each in its smallest cell, at chemical potentials midway between those of the film's equilibria with its two neighbouring solids. In rev-vdW-DF2's tests of this slab with Cl, CO and an adatom, a finer k-mesh than the energies' moved an energy of adsorption by up to 0.006 eV (0.5%), a wider cell (where the site was the same) by 0.01 eV (1.0%), and more held layers by 0.03 eV (2.5%), where the percentages are of those energies' mean size.", "method": "Plane-wave PAW DFT in our DFT code. rev-vdW-DF2 made the structures and vibrations, from starts that learned potentials proposed, and r²SCAN+rVV10, optB88-vdW and RPBE are single points on those structures. optB88-vdW is close kin to rev-vdW-DF2, so their agreement shows little, and RPBE has no dispersion, so it binds large fragments too weakly. A star marks what is adsorbed. Each fragment is alone in its cell on a clean face, where a film that grows is crowded and rough. Energies are electronic, with no zero-point energy unless they say so. The slab is Nb36Si80, with its lowest 60 atoms held, in a cell of 2.05 nm² by 25 Å, with a dipole correction. Its k-mesh is 2×2 shifted for structures and 2×2 shifted for energies, which are extrapolated from a Gaussian smearing of 0.2 eV. Each energy had a search for lower electronic states. rev-vdW-DF2's also tested for a magnet, and the other methods have spin only where it found one. Wavenumbers are with the slab held still, so by the reduced mass the stretch of a bond to one of its atoms is too low, by up to about half where that atom is much the lighter. Reactants and products are each at their lowest found, and apart, from runs that aren't among those timed here. Atoms count as bonded within 1.22 times the sum of their covalent radii plus 0.1 Å, and hollows of different stacking aren't told apart.", "search": "The learned potential PET-MAD began 32 scans, and refined the lowest, which it also tried at 24 other places. Another learned potential climbed from 32 copies of the lowest tops. A second search began from a low pose of Nb(cyclo[CCHCHCHCH])(Cp)* that DFT had relaxed. DFT tried 4 of the lowest paths, and a lower one may exist. Moves between sites and conformers are taken to be faster than the step. One calculator jumped between all these structures, which is the likely cause of any warning on its trajectory's energy.", "known_errors": ["Against 15 barriers of small molecules on Ru, Rh, Ir and NiAl, derived from measurements (three are those of functionals that match molecular beams, one of them RPBE), the mean absolute error was 0.41 eV (46% of the mean size) in rev-vdW-DF2, 0.50 (55%) in r²SCAN+rVV10, 0.35 (39%) in optB88-vdW and 0.16 (18%) in RPBE. On average rev-vdW-DF2 put the 7 from the gas 0.56 eV (77%) too low, the 5 splittings on the surface 0.29 eV (31%) too low and the 3 recombinations 0.28 eV (22%) too high. In rev-vdW-DF2, 29 differences between them of over 0.2 eV (0.87 on average) were 58% off, and 86% had the right sign. So rev-vdW-DF2 missed our pass mark (0.2 eV and 25%, with differences under 50% off and 85% right in sign). RPBE met it. Trends between faces are barely tested. No measured case had a halogen, a precursor or a large ligand, or was on Mo or a silicide.", "In all 26 whole reactions that were checked against tabulated enthalpies (of metal halides, carbonyls and RuO₄), all four methods put the way from the gaseous precursor to the film too far uphill, by a mean 1.6 to 1.9 eV a molecule (47% to 57% of the mean size). Their spread doesn't show this error, and how it's shared among the steps is unknown.", "A random 162 steps were searched again on PET-MAD alone, about three times as hard and from another seed. In rev-vdW-DF2 its top was over 0.1 eV lower (about 14% of a typical barrier) in 24, and that much higher in 11. Only 10 of the lower ones were converged saddles that lead to the products, and those were at most 0.5 eV lower.", "As a test of the program alone, VASP made r²SCAN+rVV10 single points on the same structures for 1099 steps of smaller fragments without spin. Its barriers differed from our DFT code's by a mean 0.004 eV (0.6% of their mean size), and by at most 0.03."], "outcome": "The top is a saddle that was converged on DFT's forces, with a negative curvature along its mode. DFT relaxations from its two sides gave the structures before and after it. Those could stop at 0.05 eV/Å, so either may be a shelf and no true minimum.", "top_above_the_reactants_eV": {"rev-vdW-DF2": 0.88, "r²SCAN+rVV10": 1.05, "optB88-vdW": 0.84, "RPBE": 0.76, "range": "0.29 eV, 33% of their mean size (0.21 eV without RPBE)"}, "reaction_energy_eV": {"rev-vdW-DF2": -0.64, "r²SCAN+rVV10": -0.74, "optB88-vdW": -0.6, "RPBE": -0.71, "range": "0.14 eV, 21% of their mean size (0.14 eV without RPBE)", "signs": "agree"}, "rates": {"about": "By transition-state theory, at kT/h over the highest in free energy of the top and the two sides, with no tunnelling, diffusion or count of equivalent paths. Where two fragments meet, a constant is per site, and is to be multiplied by both coverages. The adsorbate's atoms vibrate harmonically on a rigid slab, with imaginary modes and those under 50 cm⁻¹ raised to that, which understates the entropy of what is loosely bound.", "°C": [200, 300, 400], "forward": {"rev-vdW-DF2_zero_point_change_to_the_top_eV": -0.02, "rev-vdW-DF2_prefactor_over_the_top_at_300_°C_per_s": "1.5e+13", "log10_rate_constant_per_s": {"rev-vdW-DF2": [4.0, 5.7, 6.8], "r²SCAN+rVV10": [2.2, 4.2, 5.6], "optB88-vdW": [4.5, 6.0, 7.1], "RPBE": [5.3, 6.7, 7.7], "range": [3.1, 2.5, 2.1], "range_without_RPBE": [2.3, 1.8, 1.5]}}, "backward": {"rev-vdW-DF2_zero_point_change_to_the_top_eV": -0.07, "rev-vdW-DF2_prefactor_over_the_top_at_300_°C_per_s": "2.5e+13", "log10_rate_constant_per_s": {"rev-vdW-DF2": [-2.2, 0.6, 2.6], "r²SCAN+rVV10": [-5.0, -1.7, 0.6], "optB88-vdW": [-1.2, 1.4, 3.2], "RPBE": [-1.6, 1.0, 2.9], "range": [3.8, 3.1, 2.6], "range_without_RPBE": [3.8, 3.1, 2.6]}}}, "in_rev-vdW-DF2": {"apart": {"Nb(cyclo[CCHCHCHCH])(Cp)*": "Nb to 2 Nb and 4 Si; C to 1 Nb and 1 Si; C to 1 Si; C to 1 Nb", "Nb(Cp)*": "Nb to 2 Nb and 5 Si", "cyclo[CCHCHCHCH]*": "C to 1 Nb and 1 Si; C to 1 Nb (×4)"}, "along_the_path": {"before": {"eV_against_the_top_on_the_structures_mesh": -0.34, "parting_Nb1–C12_Å": 2.32, "bonded": "Nb to 2 Nb and 4 Si; C to 1 Nb; C to 1 Si"}, "top": {"eV_against_the_top_on_the_structures_mesh": 0.0, "parting_Nb1–C12_Å": 3.01, "bonded": "Nb to 2 Nb and 5 Si; C to 1 Nb; C to 1 Si"}, "after": {"eV_against_the_top_on_the_structures_mesh": -0.92, "parting_Nb1–C12_Å": 4.3, "bonded": "Nb to 2 Nb and 5 Si; C to 1 Nb and 1 Si"}}, "at_the_top": {"bonds_to_the_slab_Å": {"Nb1–Si(s)": [2.63, 2.67, 2.7, 2.82, 2.9], "Nb1–Nb(s)": [3.03, 3.52], "C12–Nb(s)": [2.2], "C13–Si(s)": [2.04]}, "own_bonds_Å": {"Nb1–C2": 2.43, "Nb1–C4": 2.44, "C2–C4": 1.43, "Nb1–C6": 2.43, "C4–C6": 1.43, "Nb1–C8": 2.41, "C6–C8": 1.42, "Nb1–C10": 2.42, "C2–C10": 1.43, "C8–C10": 1.43, "C12–C13": 1.5, "C13–C15": 1.45, "C15–C17": 1.38, "C12–C19": 1.41, "C17–C19": 1.42}, "bader_charge_e": -0.11, "bader_charges_e": {"Nb1": 1.17, "C2": -0.14, "C4": -0.14, "C6": -0.14, "C8": -0.14, "C10": -0.13, "C12": -0.45, "C13": -0.48, "C15": -0.05, "C17": -0.04, "C19": -0.06}, "work_function_eV": {"clean": 4.98, "with_it": 4.3}, "d_band_centre_of_the_bonded_atoms_when_clean_eV": 0.64, "largest_move_of_a_slab_atom_Å": 0.26, "wavenumbers_cm-1": "154i 51 56 70 74 106 130 148 162 181 200 308 321 326 328 560 585 591 609 738 786 802 804 807 811 817 819 819 833 880 887 901 955 992 1000 1005 1046 1051 1051 1087 1104 1164 1221 1245 1296 1341 1349 1369 1409 1412 1451 2998 3074 3106 3124 3127 3138 3144 3153 3161", "structure_Å": "Nb1 0.00 0.00 1.07; C2 0.46 -1.51 2.92; H3 0.43 -2.59 2.83; C4 1.62 -0.69 2.76; H5 2.61 -1.04 2.50; C6 1.24 0.66 3.05; H7 1.90 1.52 3.03; C8 -0.14 0.68 3.38; H9 -0.72 1.55 3.65; C10 -0.62 -0.67 3.31; H11 -1.63 -0.99 3.54; C12 -2.95 -0.49 1.38; C13 -3.68 -1.72 1.85; H14 -3.17 -2.69 1.89; C15 -4.57 -1.31 2.92; H16 -5.24 -1.97 3.47; C17 -4.48 0.07 3.06; H18 -5.07 0.68 3.74; C19 -3.52 0.56 2.14; H20 -3.27 1.62 2.02; Si(s) 0.06 0.34 -1.58; Nb(s) -2.36 -0.59 -0.73; Nb(s) 0.85 2.90 -0.73; Si(s) 1.86 -1.29 -0.61; Si(s) -0.53 -2.39 -0.08; Si(s) 2.47 1.07 -0.02; Si(s) -1.46 1.91 0.02; Si(s) -4.67 -1.95 0.08"}}, "notes": ["Whatever has over nine atoms other than H is in a wider cell than the rest. Each energy is taken against its own cell's clean slab."], "doubts": ["Some of these results are doubtful; see the notes after them."], "notes_on_the_results": {"doubts": ["Nb(cyclo[CCHCHCHCH])(Cp)* has a ring that lies on the slab, and holds its Nb by only one carbon, so it's well on the way to splitting.", "cyclo[CCHCHCHCH]* moves an atom of the slab by 1.01 Å, so it doesn't simply lie on the face as that was cut."]}, "run_times": ["a search for a fragment's poses with the learned potential PET-MAD (136 atoms): 1,841 s on 16 vCPUs (Intel Xeon).", "a search for a step's saddles with the learned potential PET-MAD, 2 runs (136 atoms): 2,296 to 3,050 s each on 16 vCPUs (AMD EPYC, Intel Xeon).", "rev-vdW-DF2 search for a saddle and its ends in our DFT code, with the learned potential PET-MAD choosing the steps, 3 runs (136 atoms): 2,326 to 3,199 s each on 16 vCPUs (Intel Xeon).", "rev-vdW-DF2 relaxation of a slab in our DFT code (116 atoms): 73 s on 16 vCPUs (AMD EPYC).", "rev-vdW-DF2 single point on a slab in our DFT code, with a search for lower electronic states, 3 runs (116 to 136 atoms): 48 to 345 s each on 16 vCPUs (AMD EPYC).", "r²SCAN+rVV10 single point on a slab in our DFT code, with a search for lower electronic states, 2 runs (116 to 136 atoms): 156 to 188 s each on 16 vCPUs (AMD EPYC, Intel Xeon).", "optB88-vdW single point on a slab in our DFT code, with a search for lower electronic states, 2 runs (116 to 136 atoms): 54 to 207 s each on 16 vCPUs (AMD EPYC, Intel Xeon).", "RPBE single point on a slab in our DFT code, with a search for lower electronic states, 2 runs (116 to 136 atoms): 42 to 59 s each on 16 vCPUs (AMD EPYC).", "searches for saddles and their ends with a learned potential, and not DFT (136 atoms): 25 s on one shared H100.", "rev-vdW-DF2 force constants of an adsorbate by finite differences in our DFT code, 4 runs (136 atoms): 681 to 1,375 s each on 16 vCPUs (AMD EPYC, Intel Xeon)."]}